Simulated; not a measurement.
{"material": "amorphous Zr₀.₉Si₀.₁O₁.₂₂N₀.₅₂ on 4H-SiC", "family": "amorphous insulators on GaN and silicon carbide", "design": {"channel": "4H-SiC", "host": "Zr", "guest": "Si", "share": 0.1, "nitrogen": 0.3}, "what": "one periodic stack of amorphous Zr₀.₉Si₀.₁O₁.₂₂N₀.₅₂ and 4H-SiC(0001), with two interfaces", "formula": "Zr32C120H24N22O51Si124", "method": "Quenched from the melt with the learned potential PET-MAD, and partly relaxed in r²SCAN with the channel's inner planes held. The barriers use this stack's line-up, HSE06 edges for the channel, and dielectric-dependent PBE0 edges for the vibrating glass. The channel is two mirrored halves, whose backs are capped with hydrogen and face each other across a gap.", "check_against_measurements": {"summary": "Barriers for holes were compared with 18 photoemission values from three groups, mostly of simple oxides on GaN. A change of insulator within one group's values was 0.63 eV off, against 1.03 eV for predicting no change, but among the metal oxides alone it was hardly better than predicting no change. Barriers for electrons failed the same check (1.6 eV off, no better than no change), and oxynitrides, the interface's own dipole and the other properties are unchecked.", "properties": {"barrier for holes": {"bar": "missed, with an error in a change of 0.63 eV, where 0.5 was allowed and predicting no change gives 1.03", "least_change_taken_as_resolved": "0.65 eV"}}, "failed": {"barrier for electrons": "an error in a change of 1.63 eV, against a bar of 0.50 and 1.60 for predicting no change"}}, "known_limit": "Against 12 measured cases on GaN and SiC, ten of this method's conduction edges were within about 0.8 eV, as often high as low. MgO's was about 3 eV too low, and that of an oxide of Al and Ti 1.5 eV too high. So a change in the barrier for electrons between insulators was no better than predicting none.", "caveats": ["By our own rule, a cell is partly crystallised if its cations' strongest Bragg peak is over half a perfect crystal's. Glassy ones have 0.15 to 0.4 of it, and some lie between.", "The hybrid's gaps of these glasses can miss those of real films by about 2 eV either way. Silica's is 9.9 eV against a measured 8.9 (Afanas'ev and Stesmans, 2000), and MgO's barriers on GaN are 2.3 eV for holes and 0.1 for electrons, against a measured 1.2 and 2.8 (Supardan and colleagues, 2019)."], "quench_ps": 13.8, "partly_crystallised": false, "strongest_bragg_peak_of_the_cations": 0.479, "barriers_ev": {"electrons": -0.486, "holes": 1.409}, "r2scan_gap_at_one_k_point_ev": 1.619, "largest_force_left_ev_angstrom": 0.197, "structure_from_learned_potential": {"lattice_angstrom": [[9.228, 5.328, 0.0], [-9.228, 5.328, 0.0], [0.0, 0.0, 44.088]], "sites_fractional": [["Si", 0.9947, 0.5047, 0.6207], ["Si", 0.1626, 0.8335, 0.6208], ["Si", 0.9999, 0.0038, 0.622], ["Si", 0.1616, 0.3347, 0.6222], ["Si", 0.3327, 0.6653, 0.6213], ["Si", 0.3297, 0.1686, 0.6216], ["Si", 0.4998, 0.4991, 0.6193], ["Si", 0.6648, 0.8365, 0.6221], ["Si", 0.4931, 0.9992, 0.6245], ["Si", 0.6619, 0.3334, 0.6215], ["Si", 0.8308, 0.6721, 0.6207], ["Si", 0.8311, 0.171, 0.6243], ["C", 0.1652, 0.6674, 0.6071], ["C", 0.3306, 0.0017, 0.6081], ["C", 0.1646, 0.1688, 0.6076], ["C", 0.331, 0.4985, 0.607], ["C", 0.4987, 0.8364, 0.6081], ["C", 0.4969, 0.3312, 0.6066], ["C", 0.6648, 0.671, 0.6068], ["C", 0.8321, 0.0037, 0.6089], ["C", 0.6624, 0.1659, 0.6091], ["C", 0.8272, 0.5021, 0.6073], ["C", 0.998, 0.8365, 0.6071], ["C", 0.9953, 0.3359, 0.6077], ["Si", 0.1666, 0.6666, 0.5644], ["Si", 0.3333, 0.0004, 0.5649], ["Si", 0.1663, 0.167, 0.5647], ["Si", 0.3326, 0.4996, 0.5644], ["Si", 0.5002, 0.8345, 0.565], ["Si", 0.4992, 0.3323, 0.5641], ["Si", 0.6664, 0.6679, 0.5642], ["Si", 0.833, 0.0009, 0.5652], ["Si", 0.6659, 0.1661, 0.5654], ["Si", 0.832, 0.5, 0.5644], ["Si", 0.9997, 0.834, 0.5643], ["Si", 0.999, 0.3335, 0.5649], ["C", 0.1667, 0.5, 0.5503], ["C", 0.3333, 0.8333, 0.5503], ["C", 0.1667, 1.0, 0.5503], ["C", 0.3333, 0.3333, 0.5503], ["C", 0.5, 0.6667, 0.5503], ["C", 0.5, 0.1667, 0.5503], ["C", 0.6667, 0.5, 0.5503], ["C", 0.8333, 0.8333, 0.5503], ["C", 0.6667, 1.0, 0.5503], ["C", 0.8333, 0.3333, 0.5503], ["C", 0.0, 0.6667, 0.5503], ["C", 0.0, 0.1667, 0.5503], ["Si", 0.1667, 0.5, 0.5074], ["Si", 0.3333, 0.8333, 0.5074], ["Si", 0.1667, 1.0, 0.5074], ["Si", 0.3333, 0.3333, 0.5074], ["Si", 0.5, 0.6667, 0.5074], ["Si", 0.5, 0.1667, 0.5074], ["Si", 0.6667, 0.5, 0.5074], ["Si", 0.8333, 0.8333, 0.5074], ["Si", 0.6667, 1.0, 0.5074], ["Si", 0.8333, 0.3333, 0.5074], ["Si", 0.0, 0.6667, 0.5074], ["Si", 0.0, 0.1667, 0.5074], ["C", 0.1667, 0.6667, 0.4931], ["C", 0.3333, 0.0, 0.4931], ["C", 0.1667, 0.1667, 0.4931], ["C", 0.3333, 0.5, 0.4931], ["C", 0.5, 0.8333, 0.4931], ["C", 0.5, 0.3333, 0.4931], ["C", 0.6667, 0.6667, 0.4931], ["C", 0.8333, 0.0, 0.4931], ["C", 0.6667, 0.1667, 0.4931], ["C", 0.8333, 0.5, 0.4931], ["C", 0.0, 0.8333, 0.4931], ["C", 0.0, 0.3333, 0.4931], ["Si", 0.1667, 0.6667, 0.4502], ["Si", 0.3333, 0.0, 0.4502], ["Si", 0.1667, 0.1667, 0.4502], ["Si", 0.3333, 0.5, 0.4502], ["Si", 0.5, 0.8333, 0.4502], ["Si", 0.5, 0.3333, 0.4502], ["Si", 0.6667, 0.6667, 0.4502], ["Si", 0.8333, 0.0, 0.4502], ["Si", 0.6667, 0.1667, 0.4502], ["Si", 0.8333, 0.5, 0.4502], ["Si", 0.0, 0.8333, 0.4502], ["Si", 0.0, 0.3333, 0.4502], ["C", 1.0, 0.5, 0.4361], ["C", 0.1667, 0.8333, 0.4361], ["C", 0.0, 0.0, 0.4361], ["C", 0.1667, 0.3333, 0.4361], ["C", 0.3333, 0.6667, 0.4361], ["C", 0.3333, 0.1667, 0.4361], ["C", 0.5, 0.5, 0.4361], ["C", 0.6667, 0.8333, 0.4361], ["C", 0.5, 1.0, 0.4361], ["C", 0.6667, 0.3333, 0.4361], ["C", 0.8333, 0.6667, 0.4361], ["C", 0.8333, 0.1667, 0.4361], ["Si", 1.0, 0.5, 0.3931], ["Si", 0.1667, 0.8333, 0.3931], ["Si", 0.0, 0.0, 0.3931], ["Si", 0.1667, 0.3333, 0.3931], ["Si", 0.3333, 0.6667, 0.3931], ["Si", 0.3333, 0.1667, 0.3931], ["Si", 0.5, 0.5, 0.3931], ["Si", 0.6667, 0.8333, 0.3931], ["Si", 0.5, 1.0, 0.3931], ["Si", 0.6667, 0.3333, 0.3931], ["Si", 0.8333, 0.6667, 0.3931], ["Si", 0.8333, 0.1667, 0.3931], ["C", 0.1667, 0.6667, 0.3788], ["C", 0.3333, 0.0, 0.3788], ["C", 0.1667, 0.1667, 0.3788], ["C", 0.3333, 0.5, 0.3788], ["C", 0.5, 0.8333, 0.3788], ["C", 0.5, 0.3333, 0.3788], ["C", 0.6667, 0.6667, 0.3788], ["C", 0.8333, 0.0, 0.3788], ["C", 0.6667, 0.1667, 0.3788], ["C", 0.8333, 0.5, 0.3788], ["C", 0.0, 0.8333, 0.3788], ["C", 0.0, 0.3333, 0.3788], ["H", 0.1667, 0.6667, 0.3546], ["H", 0.3333, 0.0, 0.3546], ["H", 0.1667, 0.1667, 0.3546], ["H", 0.3333, 0.5, 0.3546], ["H", 0.5, 0.8333, 0.3546], ["H", 0.5, 0.3333, 0.3546], ["H", 0.6667, 0.6667, 0.3546], ["H", 0.8333, 0.0, 0.3546], ["H", 0.6667, 0.1667, 0.3546], ["H", 0.8333, 0.5, 0.3546], ["H", 0.0, 0.8333, 0.3546], ["H", 0.0, 0.3333, 0.3546], ["Si", 0.9998, 0.499, 0.0003], ["Si", 0.1693, 0.8384, 0.9993], ["Si", 0.0019, 0.0008, 0.0003], ["Si", 0.1678, 0.3318, 0.9987], ["Si", 0.3328, 0.6675, 0.9992], ["Si", 0.3366, 0.168, 0.0019], ["Si", 0.5044, 0.4983, 0.997], ["Si", 0.6639, 0.8324, 0.9991], ["Si", 0.5016, 0.0016, 0.0003], ["Si", 0.6709, 0.3327, 0.9995], ["Si", 0.8398, 0.6717, 0.9986], ["Si", 0.8364, 0.1667, 0.9983], ["C", 0.1663, 0.668, 0.0134], ["C", 0.3357, 0.0006, 0.015], ["C", 0.1685, 0.1682, 0.015], ["C", 0.3359, 0.4996, 0.0117], ["C", 0.4987, 0.8333, 0.0145], ["C", 0.505, 0.3347, 0.0138], ["C", 0.6685, 0.6662, 0.013], ["C", 0.8336, 0.9997, 0.0133], ["C", 0.6707, 0.1674, 0.0135], ["C", 0.8339, 0.5008, 0.0137], ["C", 0.0028, 0.8358, 0.0145], ["C", 0.0022, 0.3335, 0.0138], ["Si", 0.1666, 0.6671, 0.0567], ["Si", 0.3333, 0.9996, 0.0574], ["Si", 0.1667, 0.1671, 0.0573], ["Si", 0.3341, 0.4998, 0.0561], ["Si", 0.4996, 0.8332, 0.057], ["Si", 0.5015, 0.3343, 0.0569], ["Si", 0.6669, 0.6666, 0.0562], ["Si", 0.8334, 1.0, 0.0565], ["Si", 0.6677, 0.1668, 0.0568], ["Si", 0.8329, 0.5001, 0.0568], ["Si", 0.0003, 0.8338, 0.057], ["Si", 0.0004, 0.333, 0.0568], ["C", 0.1667, 0.5, 0.0713], ["C", 0.3333, 0.8333, 0.0713], ["C", 0.1667, 1.0, 0.0713], ["C", 0.3333, 0.3333, 0.0713], ["C", 0.5, 0.6667, 0.0713], ["C", 0.5, 0.1667, 0.0713], ["C", 0.6667, 0.5, 0.0713], ["C", 0.8333, 0.8333, 0.0713], ["C", 0.6667, 1.0, 0.0713], ["C", 0.8333, 0.3333, 0.0713], ["C", 0.0, 0.6667, 0.0713], ["C", 0.0, 0.1667, 0.0713], ["Si", 0.1667, 0.5, 0.1142], ["Si", 0.3333, 0.8333, 0.1142], ["Si", 0.1667, 1.0, 0.1142], ["Si", 0.3333, 0.3333, 0.1142], ["Si", 0.5, 0.6667, 0.1142], ["Si", 0.5, 0.1667, 0.1142], ["Si", 0.6667, 0.5, 0.1142], ["Si", 0.8333, 0.8333, 0.1142], ["Si", 0.6667, 1.0, 0.1142], ["Si", 0.8333, 0.3333, 0.1142], ["Si", 0.0, 0.6667, 0.1142], ["Si", 0.0, 0.1667, 0.1142], ["C", 0.1667, 0.6667, 0.1285], ["C", 0.3333, 0.0, 0.1285], ["C", 0.1667, 0.1667, 0.1285], ["C", 0.3333, 0.5, 0.1285], ["C", 0.5, 0.8333, 0.1285], ["C", 0.5, 0.3333, 0.1285], ["C", 0.6667, 0.6667, 0.1285], ["C", 0.8333, 0.0, 0.1285], ["C", 0.6667, 0.1667, 0.1285], ["C", 0.8333, 0.5, 0.1285], ["C", 0.0, 0.8333, 0.1285], ["C", 0.0, 0.3333, 0.1285], ["Si", 0.1667, 0.6667, 0.1713], ["Si", 0.3333, 0.0, 0.1713], ["Si", 0.1667, 0.1667, 0.1713], ["Si", 0.3333, 0.5, 0.1713], ["Si", 0.5, 0.8333, 0.1713], ["Si", 0.5, 0.3333, 0.1713], ["Si", 0.6667, 0.6667, 0.1713], ["Si", 0.8333, 0.0, 0.1713], ["Si", 0.6667, 0.1667, 0.1713], ["Si", 0.8333, 0.5, 0.1713], ["Si", 0.0, 0.8333, 0.1713], ["Si", 0.0, 0.3333, 0.1713], ["C", 1.0, 0.5, 0.1855], ["C", 0.1667, 0.8333, 0.1855], ["C", 0.0, 0.0, 0.1855], ["C", 0.1667, 0.3333, 0.1855], ["C", 0.3333, 0.6667, 0.1855], ["C", 0.3333, 0.1667, 0.1855], ["C", 0.5, 0.5, 0.1855], ["C", 0.6667, 0.8333, 0.1855], ["C", 0.5, 1.0, 0.1855], ["C", 0.6667, 0.3333, 0.1855], ["C", 0.8333, 0.6667, 0.1855], ["C", 0.8333, 0.1667, 0.1855], ["Si", 1.0, 0.5, 0.2284], ["Si", 0.1667, 0.8333, 0.2284], ["Si", 0.0, 0.0, 0.2284], ["Si", 0.1667, 0.3333, 0.2284], ["Si", 0.3333, 0.6667, 0.2284], ["Si", 0.3333, 0.1667, 0.2284], ["Si", 0.5, 0.5, 0.2284], ["Si", 0.6667, 0.8333, 0.2284], ["Si", 0.5, 1.0, 0.2284], ["Si", 0.6667, 0.3333, 0.2284], ["Si", 0.8333, 0.6667, 0.2284], ["Si", 0.8333, 0.1667, 0.2284], ["C", 0.1667, 0.6667, 0.2427], ["C", 0.3333, 0.0, 0.2427], ["C", 0.1667, 0.1667, 0.2427], ["C", 0.3333, 0.5, 0.2427], ["C", 0.5, 0.8333, 0.2427], ["C", 0.5, 0.3333, 0.2427], ["C", 0.6667, 0.6667, 0.2427], ["C", 0.8333, 0.0, 0.2427], ["C", 0.6667, 0.1667, 0.2427], ["C", 0.8333, 0.5, 0.2427], ["C", 0.0, 0.8333, 0.2427], ["C", 0.0, 0.3333, 0.2427], ["H", 0.1667, 0.6667, 0.267], ["H", 0.3333, 0.0, 0.267], ["H", 0.1667, 0.1667, 0.267], ["H", 0.3333, 0.5, 0.267], ["H", 0.5, 0.8333, 0.267], ["H", 0.5, 0.3333, 0.267], ["H", 0.6667, 0.6667, 0.267], ["H", 0.8333, 0.0, 0.267], ["H", 0.6667, 0.1667, 0.267], ["H", 0.8333, 0.5, 0.267], ["H", 0.0, 0.8333, 0.267], ["H", 0.0, 0.3333, 0.267], ["Zr", 0.4916, 0.1864, 0.692], ["O", 0.3528, 0.5479, 0.8795], ["O", 0.5039, 0.0036, 0.963], ["N", 0.0808, 0.4281, 0.8353], ["N", 0.7564, 0.1851, 0.8884], ["N", 0.3341, 0.1609, 0.9631], ["N", 0.256, 0.8803, 0.7262], ["Zr", 0.8475, 0.6321, 0.8726], ["Zr", 0.005, 0.3713, 0.6852], ["Zr", 0.0601, 0.6766, 0.7457], ["Zr", 0.5702, 0.5186, 0.7993], ["N", 0.384, 0.0424, 0.7803], ["O", 0.1539, 0.2258, 0.8602], ["N", 0.8559, 0.6833, 0.9596], ["N", 0.1449, 0.3274, 0.6606], ["N", 0.069, 0.7623, 0.8891], ["O", 0.3371, 0.44, 0.7085], ["O", 0.3268, 0.6755, 0.962], ["O", 0.2659, 0.6938, 0.7704], ["Zr", 0.2791, 0.7858, 0.6851], ["O", 0.1508, 0.3118, 0.961], ["O", 0.6591, 0.6153, 0.8935], ["O", 0.8307, 0.6829, 0.6579], ["N", 0.7982, 0.1898, 0.7739], ["Zr", 0.6412, 0.7608, 0.7485], ["O", 0.0674, 0.2966, 0.724], ["O", 0.9892, 0.4971, 0.9629], ["Si", 0.1791, 0.0166, 0.9487], ["O", 0.6679, 0.8397, 0.6609], ["N", 0.1663, 0.8565, 0.96], ["O", 0.6217, 0.8325, 0.9032], ["O", 0.7461, 0.7068, 0.7793], ["O", 0.5838, 0.1476, 0.8376], ["O", 0.9787, 0.5115, 0.658], ["O", 0.0423, 0.4517, 0.9089], ["O", 0.1412, 0.0344, 0.8224], ["O", 0.2689, 0.7464, 0.8455], ["Zr", 0.1105, 0.0143, 0.8727], ["Zr", 0.9377, 0.1142, 0.7512], ["Zr", 0.428, 0.916, 0.7523], ["O", 0.3527, 0.833, 0.9015], ["O", 0.1548, 0.5857, 0.7134], ["Zr", 0.2637, 0.5109, 0.743], ["O", 0.7585, 0.4086, 0.8549], ["Si", 0.2428, 0.8232, 0.8754], ["O", 0.2035, 0.4217, 0.7842], ["O", 0.5803, 0.0922, 0.722], ["O", 0.131, 0.1564, 0.7722], ["N", 0.8261, 0.1762, 0.6643], ["Zr", 0.9212, 0.8255, 0.8115], ["Zr", 0.4779, 0.6159, 0.6847], ["O", 0.6869, 0.6355, 0.8362], ["Zr", 0.7476, 0.3345, 0.7537], ["Zr", 0.681, 0.6762, 0.9391], ["O", 0.9948, 0.1557, 0.9095], ["Zr", 0.5571, 0.6878, 0.8643], ["O", 0.6771, 0.6705, 0.7089], ["O", 0.6719, 0.3189, 0.9607], ["N", 0.8966, 0.8895, 0.8639], ["O", 0.4436, 0.6087, 0.8221], ["Zr", 0.4988, 0.3025, 0.9366], ["O", 0.5409, 0.2549, 0.8931], ["N", 0.8589, 0.1767, 0.9588], ["Si", 0.0068, 0.1642, 0.9472], ["O", 0.2041, 0.0603, 0.9134], ["Zr", 0.2605, 0.61, 0.8143], ["N", 0.0498, 0.0238, 0.7191], ["Zr", 0.701, 0.0303, 0.8063], ["O", 0.5179, 0.4991, 0.6561], ["N", 0.5168, 0.4854, 0.9573], ["O", 0.5697, 0.8727, 0.7787], ["O", 0.0067, 0.0064, 0.6596], ["O", 0.1595, 0.8272, 0.6578], ["Zr", 0.1711, 0.2559, 0.8136], ["N", 0.9392, 0.5011, 0.7715], ["O", 0.2914, 0.9858, 0.8603], ["O", 0.9349, 0.7007, 0.7129], ["O", 0.3364, 0.1806, 0.7187], ["N", 0.9525, 0.6647, 0.8282], ["Zr", 0.1451, 0.4013, 0.8789], ["N", 0.0236, 0.0211, 0.9607], ["Zr", 0.1864, 0.2036, 0.6916], ["Zr", 0.6695, 0.0104, 0.688], ["O", 0.3303, 0.1758, 0.6598], ["O", 0.6525, 0.3363, 0.6596], ["O", 0.4605, 0.7567, 0.7201], ["O", 0.8652, 0.9951, 0.7948], ["O", 0.8619, 0.4069, 0.7126], ["Zr", 0.8986, 0.464, 0.8174], ["N", 0.4804, 0.9951, 0.6648], ["N", 0.345, 0.6659, 0.6598], ["O", 0.6647, 0.3964, 0.7903], ["O", 0.8288, 0.5092, 0.9119], ["N", 0.6448, 0.8239, 0.9608], ["Zr", 0.0191, 0.6677, 0.9354], ["O", 0.4722, 0.562, 0.7621], ["N", 0.7764, 0.9549, 0.7227], ["O", 0.0458, 0.8355, 0.7721], ["Si", 0.6551, 0.244, 0.8699], ["Zr", 0.8463, 0.3267, 0.9279], ["Zr", 0.7916, 0.0069, 0.8855], ["O", 0.6156, 0.3727, 0.7179], ["Zr", 0.8868, 0.8609, 0.6944], ["O", 0.663, 0.9171, 0.8469], ["Zr", 0.7749, 0.5169, 0.6907], ["Zr", 0.4743, 0.839, 0.9379], ["O", 0.3829, 0.308, 0.8147], ["Zr", 0.2011, 0.0254, 0.751], ["Zr", 0.3822, 0.1125, 0.8217]]}, "structure_after_r2scan": {"lattice_angstrom": [[9.228, 5.328, 0.0], [-9.228, 5.328, 0.0], [0.0, 0.0, 44.088]], "sites_fractional": [["Si", 0.9964, 0.5013, 0.621], ["Si", 0.1639, 0.8308, 0.6207], ["Si", 0.0013, 0.0003, 0.6219], ["Si", 0.1634, 0.3314, 0.6223], ["Si", 0.3347, 0.6618, 0.6211], ["Si", 0.3322, 0.1657, 0.6211], ["Si", 0.5012, 0.4961, 0.6192], ["Si", 0.6659, 0.8315, 0.6221], ["Si", 0.495, 0.9951, 0.624], ["Si", 0.6637, 0.3313, 0.6215], ["Si", 0.8318, 0.6681, 0.6206], ["Si", 0.8309, 0.1663, 0.6249], ["C", 0.1663, 0.6648, 0.6073], ["C", 0.3319, 0.9986, 0.6079], ["C", 0.1661, 0.1659, 0.6075], ["C", 0.3323, 0.4953, 0.6068], ["C", 0.5004, 0.833, 0.6079], ["C", 0.4988, 0.3291, 0.6064], ["C", 0.666, 0.6674, 0.6067], ["C", 0.833, 0.0004, 0.6091], ["C", 0.6639, 0.1636, 0.6092], ["C", 0.8295, 0.4994, 0.6074], ["C", 0.9989, 0.8333, 0.6071], ["C", 0.9962, 0.3325, 0.6082], ["Si", 0.1667, 0.666, 0.5645], ["Si", 0.3335, 0.9998, 0.5648], ["Si", 0.1666, 0.1666, 0.5646], ["Si", 0.3326, 0.4988, 0.5643], ["Si", 0.5004, 0.8338, 0.5649], ["Si", 0.4996, 0.3321, 0.564], ["Si", 0.6666, 0.6674, 0.5641], ["Si", 0.8331, 0.0005, 0.5652], ["Si", 0.6661, 0.1656, 0.5654], ["Si", 0.8323, 0.4996, 0.5644], ["Si", 0.9998, 0.8335, 0.5643], ["Si", 0.9988, 0.3327, 0.565], ["C", 0.1667, 0.5, 0.5503], ["C", 0.3333, 0.8333, 0.5503], ["C", 0.1667, 1.0, 0.5503], ["C", 0.3333, 0.3333, 0.5503], ["C", 0.5, 0.6667, 0.5503], ["C", 0.5, 0.1667, 0.5503], ["C", 0.6667, 0.5, 0.5503], ["C", 0.8333, 0.8333, 0.5503], ["C", 0.6667, 1.0, 0.5503], ["C", 0.8333, 0.3333, 0.5503], ["C", 0.0, 0.6667, 0.5503], ["C", 0.0, 0.1667, 0.5503], ["Si", 0.1667, 0.5, 0.5074], ["Si", 0.3333, 0.8333, 0.5074], ["Si", 0.1667, 1.0, 0.5074], ["Si", 0.3333, 0.3333, 0.5074], ["Si", 0.5, 0.6667, 0.5074], ["Si", 0.5, 0.1667, 0.5074], ["Si", 0.6667, 0.5, 0.5074], ["Si", 0.8333, 0.8333, 0.5074], ["Si", 0.6667, 1.0, 0.5074], ["Si", 0.8333, 0.3333, 0.5074], ["Si", 0.0, 0.6667, 0.5074], ["Si", 0.0, 0.1667, 0.5074], ["C", 0.1667, 0.6667, 0.4931], ["C", 0.3333, 0.0, 0.4931], ["C", 0.1667, 0.1667, 0.4931], ["C", 0.3333, 0.5, 0.4931], ["C", 0.5, 0.8333, 0.4931], ["C", 0.5, 0.3333, 0.4931], ["C", 0.6667, 0.6667, 0.4931], ["C", 0.8333, 0.0, 0.4931], ["C", 0.6667, 0.1667, 0.4931], ["C", 0.8333, 0.5, 0.4931], ["C", 0.0, 0.8333, 0.4931], ["C", 0.0, 0.3333, 0.4931], ["Si", 0.1667, 0.6667, 0.4502], ["Si", 0.3333, 0.0, 0.4502], ["Si", 0.1667, 0.1667, 0.4502], ["Si", 0.3333, 0.5, 0.4502], ["Si", 0.5, 0.8333, 0.4502], ["Si", 0.5, 0.3333, 0.4502], ["Si", 0.6667, 0.6667, 0.4502], ["Si", 0.8333, 0.0, 0.4502], ["Si", 0.6667, 0.1667, 0.4502], ["Si", 0.8333, 0.5, 0.4502], ["Si", 0.0, 0.8333, 0.4502], ["Si", 0.0, 0.3333, 0.4502], ["C", 1.0, 0.5, 0.4361], ["C", 0.1667, 0.8333, 0.4361], ["C", 0.0, 0.0, 0.4361], ["C", 0.1667, 0.3333, 0.4361], ["C", 0.3333, 0.6667, 0.4361], ["C", 0.3333, 0.1667, 0.4361], ["C", 0.5, 0.5, 0.4361], ["C", 0.6667, 0.8333, 0.4361], ["C", 0.5, 1.0, 0.4361], ["C", 0.6667, 0.3333, 0.4361], ["C", 0.8333, 0.6667, 0.4361], ["C", 0.8333, 0.1667, 0.4361], ["Si", 1.0, 0.5, 0.3931], ["Si", 0.1667, 0.8333, 0.3931], ["Si", 0.0, 0.0, 0.3931], ["Si", 0.1667, 0.3333, 0.3931], ["Si", 0.3333, 0.6667, 0.3931], ["Si", 0.3333, 0.1667, 0.3931], ["Si", 0.5, 0.5, 0.3931], ["Si", 0.6667, 0.8333, 0.3931], ["Si", 0.5, 1.0, 0.3931], ["Si", 0.6667, 0.3333, 0.3931], ["Si", 0.8333, 0.6667, 0.3931], ["Si", 0.8333, 0.1667, 0.3931], ["C", 0.1667, 0.6667, 0.3788], ["C", 0.3333, 0.0, 0.3788], ["C", 0.1667, 0.1667, 0.3788], ["C", 0.3333, 0.5, 0.3788], ["C", 0.5, 0.8333, 0.3788], ["C", 0.5, 0.3333, 0.3788], ["C", 0.6667, 0.6667, 0.3788], ["C", 0.8333, 0.0, 0.3788], ["C", 0.6667, 0.1667, 0.3788], ["C", 0.8333, 0.5, 0.3788], ["C", 0.0, 0.8333, 0.3788], ["C", 0.0, 0.3333, 0.3788], ["H", 0.1667, 0.6667, 0.3546], ["H", 0.3333, 0.0, 0.3546], ["H", 0.1667, 0.1667, 0.3546], ["H", 0.3333, 0.5, 0.3546], ["H", 0.5, 0.8333, 0.3546], ["H", 0.5, 0.3333, 0.3546], ["H", 0.6667, 0.6667, 0.3546], ["H", 0.8333, 0.0, 0.3546], ["H", 0.6667, 0.1667, 0.3546], ["H", 0.8333, 0.5, 0.3546], ["H", 0.0, 0.8333, 0.3546], ["H", 0.0, 0.3333, 0.3546], ["Si", 0.9988, 0.4997, 0.0009], ["Si", 0.1685, 0.8394, 0.9991], ["Si", 0.0023, 0.0019, 0.0007], ["Si", 0.1671, 0.3332, 0.9997], ["Si", 0.332, 0.6666, 0.0002], ["Si", 0.3362, 0.1701, 0.0007], ["Si", 0.5053, 0.5013, 0.9981], ["Si", 0.6654, 0.8345, 0.998], ["Si", 0.5007, 0.0015, 1.0], ["Si", 0.668, 0.3332, 0.9999], ["Si", 0.8396, 0.6724, 0.9992], ["Si", 0.8358, 0.1683, 0.9996], ["C", 0.166, 0.6689, 0.0135], ["C", 0.3357, 0.0024, 0.0143], ["C", 0.169, 0.1692, 0.0151], ["C", 0.3355, 0.5001, 0.0126], ["C", 0.4996, 0.834, 0.0141], ["C", 0.5033, 0.3352, 0.014], ["C", 0.6694, 0.6694, 0.0132], ["C", 0.8334, 0.0004, 0.0134], ["C", 0.6687, 0.1677, 0.0136], ["C", 0.8327, 0.5008, 0.014], ["C", 0.0029, 0.8366, 0.0148], ["C", 0.0019, 0.3352, 0.0145], ["Si", 0.1665, 0.6675, 0.0568], ["Si", 0.3333, 0.9999, 0.057], ["Si", 0.1671, 0.1671, 0.0573], ["Si", 0.3339, 0.4997, 0.0564], ["Si", 0.5001, 0.8333, 0.0568], ["Si", 0.5007, 0.3338, 0.0569], ["Si", 0.6672, 0.6673, 0.0564], ["Si", 0.833, 0.9995, 0.0566], ["Si", 0.6671, 0.1668, 0.0569], ["Si", 0.8326, 0.5, 0.0569], ["Si", 0.0004, 0.834, 0.0571], ["Si", 0.0003, 0.3335, 0.0571], ["C", 0.1667, 0.5, 0.0713], ["C", 0.3333, 0.8333, 0.0713], ["C", 0.1667, 1.0, 0.0713], ["C", 0.3333, 0.3333, 0.0713], ["C", 0.5, 0.6667, 0.0713], ["C", 0.5, 0.1667, 0.0713], ["C", 0.6667, 0.5, 0.0713], ["C", 0.8333, 0.8333, 0.0713], ["C", 0.6667, 1.0, 0.0713], ["C", 0.8333, 0.3333, 0.0713], ["C", 0.0, 0.6667, 0.0713], ["C", 0.0, 0.1667, 0.0713], ["Si", 0.1667, 0.5, 0.1142], ["Si", 0.3333, 0.8333, 0.1142], ["Si", 0.1667, 1.0, 0.1142], ["Si", 0.3333, 0.3333, 0.1142], ["Si", 0.5, 0.6667, 0.1142], ["Si", 0.5, 0.1667, 0.1142], ["Si", 0.6667, 0.5, 0.1142], ["Si", 0.8333, 0.8333, 0.1142], ["Si", 0.6667, 1.0, 0.1142], ["Si", 0.8333, 0.3333, 0.1142], ["Si", 0.0, 0.6667, 0.1142], ["Si", 0.0, 0.1667, 0.1142], ["C", 0.1667, 0.6667, 0.1285], ["C", 0.3333, 0.0, 0.1285], ["C", 0.1667, 0.1667, 0.1285], ["C", 0.3333, 0.5, 0.1285], ["C", 0.5, 0.8333, 0.1285], ["C", 0.5, 0.3333, 0.1285], ["C", 0.6667, 0.6667, 0.1285], ["C", 0.8333, 0.0, 0.1285], ["C", 0.6667, 0.1667, 0.1285], ["C", 0.8333, 0.5, 0.1285], ["C", 0.0, 0.8333, 0.1285], ["C", 0.0, 0.3333, 0.1285], ["Si", 0.1667, 0.6667, 0.1713], ["Si", 0.3333, 0.0, 0.1713], ["Si", 0.1667, 0.1667, 0.1713], ["Si", 0.3333, 0.5, 0.1713], ["Si", 0.5, 0.8333, 0.1713], ["Si", 0.5, 0.3333, 0.1713], ["Si", 0.6667, 0.6667, 0.1713], ["Si", 0.8333, 0.0, 0.1713], ["Si", 0.6667, 0.1667, 0.1713], ["Si", 0.8333, 0.5, 0.1713], ["Si", 0.0, 0.8333, 0.1713], ["Si", 0.0, 0.3333, 0.1713], ["C", 1.0, 0.5, 0.1855], ["C", 0.1667, 0.8333, 0.1855], ["C", 0.0, 0.0, 0.1855], ["C", 0.1667, 0.3333, 0.1855], ["C", 0.3333, 0.6667, 0.1855], ["C", 0.3333, 0.1667, 0.1855], ["C", 0.5, 0.5, 0.1855], ["C", 0.6667, 0.8333, 0.1855], ["C", 0.5, 1.0, 0.1855], ["C", 0.6667, 0.3333, 0.1855], ["C", 0.8333, 0.6667, 0.1855], ["C", 0.8333, 0.1667, 0.1855], ["Si", 1.0, 0.5, 0.2284], ["Si", 0.1667, 0.8333, 0.2284], ["Si", 0.0, 0.0, 0.2284], ["Si", 0.1667, 0.3333, 0.2284], ["Si", 0.3333, 0.6667, 0.2284], ["Si", 0.3333, 0.1667, 0.2284], ["Si", 0.5, 0.5, 0.2284], ["Si", 0.6667, 0.8333, 0.2284], ["Si", 0.5, 1.0, 0.2284], ["Si", 0.6667, 0.3333, 0.2284], ["Si", 0.8333, 0.6667, 0.2284], ["Si", 0.8333, 0.1667, 0.2284], ["C", 0.1667, 0.6667, 0.2427], ["C", 0.3333, 0.0, 0.2427], ["C", 0.1667, 0.1667, 0.2427], ["C", 0.3333, 0.5, 0.2427], ["C", 0.5, 0.8333, 0.2427], ["C", 0.5, 0.3333, 0.2427], ["C", 0.6667, 0.6667, 0.2427], ["C", 0.8333, 0.0, 0.2427], ["C", 0.6667, 0.1667, 0.2427], ["C", 0.8333, 0.5, 0.2427], ["C", 0.0, 0.8333, 0.2427], ["C", 0.0, 0.3333, 0.2427], ["H", 0.1667, 0.6667, 0.267], ["H", 0.3333, 0.0, 0.267], ["H", 0.1667, 0.1667, 0.267], ["H", 0.3333, 0.5, 0.267], ["H", 0.5, 0.8333, 0.267], ["H", 0.5, 0.3333, 0.267], ["H", 0.6667, 0.6667, 0.267], ["H", 0.8333, 0.0, 0.267], ["H", 0.6667, 0.1667, 0.267], ["H", 0.8333, 0.5, 0.267], ["H", 0.0, 0.8333, 0.267], ["H", 0.0, 0.3333, 0.267], ["Zr", 0.4996, 0.1747, 0.691], ["O", 0.2926, 0.4575, 0.883], ["O", 0.5014, 0.9978, 0.9626], ["N", 0.0427, 0.4097, 0.8361], ["N", 0.752, 0.1713, 0.8921], ["N", 0.334, 0.1663, 0.9613], ["N", 0.257, 0.8515, 0.7256], ["Zr", 0.8199, 0.6148, 0.8748], ["Zr", 0.0093, 0.3619, 0.6851], ["Zr", 0.0549, 0.6353, 0.7414], ["Zr", 0.5532, 0.4909, 0.803], ["N", 0.3777, 0.0081, 0.7809], ["O", 0.0678, 0.1558, 0.8563], ["N", 0.8561, 0.6817, 0.9604], ["N", 0.1486, 0.3215, 0.6609], ["N", 0.0587, 0.7407, 0.8873], ["O", 0.3418, 0.4209, 0.7092], ["O", 0.3264, 0.6697, 0.9629], ["O", 0.2608, 0.6588, 0.7694], ["Zr", 0.2872, 0.7829, 0.6833], ["O", 0.1473, 0.3137, 0.9621], ["O", 0.5909, 0.5363, 0.8991], ["O", 0.8316, 0.6752, 0.6579], ["N", 0.8021, 0.1704, 0.771], ["Zr", 0.6391, 0.737, 0.749], ["O", 0.068, 0.2769, 0.7231], ["O", 0.9876, 0.4974, 0.9634], ["Si", 0.1773, 0.0179, 0.9481], ["O", 0.6682, 0.829, 0.6608], ["N", 0.1635, 0.8566, 0.9596], ["O", 0.5806, 0.7938, 0.8987], ["O", 0.7316, 0.6786, 0.782], ["O", 0.5771, 0.1249, 0.8397], ["O", 0.9818, 0.503, 0.6585], ["O", 0.0166, 0.4386, 0.909], ["O", 0.1241, 0.9914, 0.8242], ["O", 0.2646, 0.7158, 0.8456], ["Zr", 0.0797, 0.9553, 0.875], ["Zr", 0.9445, 0.0947, 0.7505], ["Zr", 0.4251, 0.8848, 0.7532], ["O", 0.3248, 0.7904, 0.9033], ["O", 0.1665, 0.5621, 0.7125], ["Zr", 0.2577, 0.4768, 0.7449], ["O", 0.7445, 0.3867, 0.8571], ["Si", 0.2307, 0.7899, 0.875], ["O", 0.1781, 0.3738, 0.7847], ["O", 0.5777, 0.0706, 0.7215], ["O", 0.1323, 0.1159, 0.7726], ["N", 0.8234, 0.1666, 0.6653], ["Zr", 0.9388, 0.8109, 0.8024], ["Zr", 0.4725, 0.601, 0.6852], ["O", 0.6391, 0.5859, 0.8424], ["Zr", 0.7527, 0.3225, 0.755], ["Zr", 0.6884, 0.6776, 0.9378], ["O", 0.9895, 0.1567, 0.9114], ["Zr", 0.4898, 0.6054, 0.8713], ["O", 0.6765, 0.6473, 0.7092], ["O", 0.6633, 0.319, 0.9612], ["N", 0.8612, 0.8328, 0.8852], ["O", 0.3997, 0.5492, 0.8255], ["Zr", 0.4979, 0.3189, 0.9351], ["O", 0.5354, 0.2318, 0.8957], ["N", 0.8559, 0.1772, 0.9604], ["Si", 0.0046, 0.1665, 0.9486], ["O", 0.1883, 0.0474, 0.9118], ["Zr", 0.2272, 0.5659, 0.8143], ["N", 0.057, 0.0113, 0.7178], ["Zr", 0.7103, 0.0184, 0.8051], ["O", 0.5184, 0.4931, 0.6558], ["N", 0.5231, 0.4951, 0.9592], ["O", 0.5719, 0.8498, 0.7796], ["O", 0.0106, 0.0025, 0.6595], ["O", 0.1625, 0.824, 0.6579], ["Zr", 0.1556, 0.2082, 0.8146], ["N", 0.9416, 0.4874, 0.7737], ["O", 0.2852, 0.9555, 0.8616], ["O", 0.9388, 0.6942, 0.7119], ["O", 0.3415, 0.1618, 0.7175], ["N", 0.9248, 0.6558, 0.83], ["Zr", 0.0788, 0.3432, 0.8796], ["N", 0.0237, 0.0236, 0.9612], ["Zr", 0.1914, 0.1913, 0.6905], ["Zr", 0.6718, 0.9948, 0.6891], ["O", 0.3372, 0.171, 0.6592], ["O", 0.6569, 0.3328, 0.6596], ["O", 0.4748, 0.7478, 0.7195], ["O", 0.8708, 0.975, 0.7925], ["O", 0.8842, 0.4258, 0.7155], ["Zr", 0.8786, 0.4545, 0.8194], ["N", 0.4835, 0.9847, 0.6643], ["N", 0.347, 0.6561, 0.6595], ["O", 0.6609, 0.3764, 0.7918], ["O", 0.8145, 0.5108, 0.9141], ["N", 0.6492, 0.8256, 0.9587], ["Zr", 0.0164, 0.6639, 0.9356], ["O", 0.4635, 0.5401, 0.7642], ["N", 0.7801, 0.9336, 0.7229], ["O", 0.0501, 0.805, 0.7678], ["Si", 0.6478, 0.2217, 0.872], ["Zr", 0.826, 0.3151, 0.9306], ["Zr", 0.7787, 0.9815, 0.889], ["O", 0.6234, 0.3521, 0.7184], ["Zr", 0.8904, 0.8493, 0.6934], ["O", 0.7326, 0.9626, 0.8464], ["Zr", 0.7738, 0.5111, 0.6914], ["Zr", 0.4661, 0.8293, 0.9382], ["O", 0.3701, 0.2682, 0.818], ["Zr", 0.2088, 0.0023, 0.7476], ["Zr", 0.3761, 0.077, 0.8234]]}, "definitions": "The barrier for holes is the channel's valence edge less the insulator's, and that for electrons is the insulator's conduction edge less the channel's. By our own rule, the glass's valence edge passes over one filled level for every 20 anions, which in oxides usually puts it 0.2 to 0.7 eV under the highest, and with nitrogen can put it further. Its conduction edge passes over up to as many empty levels that are spread over fewer than ten atoms.", "run_times": ["r²SCAN and HSE06 on the channel's crystal (8 atoms): 8 s on 16 vCPUs (Intel Xeon).", "melt, quench and vibrations of the glass with PET-MAD, 6 runs (104 atoms): 946 to 2,155 s each on 4 vCPUs (AMD EPYC, Intel Xeon).", "r²SCAN relaxation of the glass in the DFT code, 6 runs (104 atoms): 159 to 1,494 s each on 16 vCPUs (AMD EPYC, Intel Xeon).", "levels of the glass in the DFT code, once with HSE06 and twice with dielectric-dependent PBE0, 6 runs (104 atoms): 212 to 431 s each on 16 vCPUs (AMD EPYC).", "melt and quench of the insulator on the channel with PET-MAD, 10 runs (277 atoms): 911 to 1,389 s each on 16 vCPUs (AMD EPYC, Intel Xeon).", "r²SCAN relaxation of the stack in the DFT code, 10 runs (373 atoms): 162 to 456 s each on 16 vCPUs (AMD EPYC, Intel Xeon)."]}